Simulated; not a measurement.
{"series": "The I2 stacking fault on (0 0 0 1) in wurtzite GaN, by normal strain", "what_changes": "the normal strain", "about": "These values are gathered from the members' own records, and the series may have further members that aren't given here. A pair of members is compared in the methods that have both. The methods disagree on it if two put it in opposite orders, each by more than any stated margin, and it's otherwise too close to tell if one is within that margin. Signs are counted likewise. A percentage is null where the mean size is within the margin. Agreement between methods doesn't show that they're right.", "quantities": [{"quantity": "the fault's energy, in mJ/m²", "methods_and_checks": [{"for": ["−3% of normal strain", "+3% of normal strain"], "about": "r²SCAN relaxed a member in the DFT code, with plane waves and PAW, and any other functional is a single point on that structure, scaled to its own volume but for HSE06 and TASK. The strain lies along the normal, with the plane's lattice held. Every functional's energy is at r²SCAN's constant normal stress, and counts the work done against that, which is most of the strain's effect, so their agreement on it says little. Against measured intrinsic, I2 and single Shockley faults in 20 semiconductors, the median error was 10% (6 mJ/m²) in r²SCAN, 11% in HSE06, 18% in PBEsol and 29% in LDA. r²SCAN missed by a factor of 1.7 to 4.6 in ZnO, where it was low, and in GaN, InN, BeO, ZnS and ZnSe, where it was high. Other stackings' energies weren't checked. The effect of strain or of carriers hasn't been checked against measurements."}, {"for": ["none"], "about": "r²SCAN relaxed a member in the DFT code, with plane waves and PAW, and any other functional is a single point on that structure, scaled to its own volume but for HSE06 and TASK. Against measured intrinsic, I2 and single Shockley faults in 20 semiconductors, the median error was 10% (6 mJ/m²) in r²SCAN, 11% in HSE06, 18% in PBEsol and 29% in LDA. r²SCAN missed by a factor of 1.7 to 4.6 in ZnO, where it was low, and in GaN, InN, BeO, ZnS and ZnSe, where it was high. Other stackings' energies weren't checked."}], "members": [{"member": "−3% of normal strain", "r2SCAN": 67.4, "HSE06": 92.5, "PBEsol": 56.4, "LDA": 50.4}, {"member": "none", "r2SCAN": 52.3, "HSE06": 70.9, "PBEsol": 43.2, "LDA": 40.3}, {"member": "+3% of normal strain", "r2SCAN": 43.6, "HSE06": 57.6, "PBEsol": 35.7, "LDA": 34.9}], "agreement": {"margin": 2.0, "all methods": {"on_each_member's_sign": {"agree": 3, "disagree": 0}, "on_each_pair's_order": {"agree": 3, "disagree": 0}}, "HSE06 against r2SCAN": {"on_each_member's_sign": {"agree": 3, "disagree": 0}, "on_each_pair's_order": {"agree": 3, "disagree": 0}, "mean_difference": 19.2, "mean_absolute_difference_as_percent_of_the_mean_size": 35.3, "mean_absolute_difference_in_changes_between_members_as_percent_of_their_mean_size": 46.6}, "PBEsol against r2SCAN": {"on_each_member's_sign": {"agree": 3, "disagree": 0}, "on_each_pair's_order": {"agree": 3, "disagree": 0}, "mean_difference": -9.33, "mean_absolute_difference_as_percent_of_the_mean_size": 17.1, "mean_absolute_difference_in_changes_between_members_as_percent_of_their_mean_size": 13.0}, "LDA against r2SCAN": {"on_each_member's_sign": {"agree": 3, "disagree": 0}, "on_each_pair's_order": {"agree": 3, "disagree": 0}, "mean_difference": -12.6, "mean_absolute_difference_as_percent_of_the_mean_size": 23.1, "mean_absolute_difference_in_changes_between_members_as_percent_of_their_mean_size": 34.9}}}, {"quantity": "the narrowing of the gap in the repeated cell, in eV", "methods_and_checks": [{"for": ["−3% of normal strain", "+3% of normal strain"], "about": "Repeating the fault confines an edge that it doesn't bind, which lessens a narrowing or makes it negative. A lone fault has no such part. r²SCAN relaxed a member in the DFT code, with plane waves and PAW, and any other functional is a single point on that structure, scaled to its own volume but for HSE06 and TASK. Against 12 measured falls of an exciton's energy at stacking faults, HSE06's narrowing had a median error of 23% (0.03 eV). It was within 15% for six of seven faults in 4H-SiC and 78% too large for the (4,1) fault, and 31 to 52% too small in GaN, ZnO and GaAs. Other boundaries' levels weren't checked. Cells half as long again moved five narrowings by 0.02 eV (14%) on average, and more than doubled 3C-SiC's, which is polar. The effect of strain or of carriers hasn't been checked against measurements."}, {"for": ["none"], "about": "Repeating the fault confines an edge that it doesn't bind, which lessens a narrowing or makes it negative. A lone fault has no such part. r²SCAN relaxed a member in the DFT code, with plane waves and PAW, and any other functional is a single point on that structure, scaled to its own volume but for HSE06 and TASK. Against 12 measured falls of an exciton's energy at stacking faults, HSE06's narrowing had a median error of 23% (0.03 eV). It was within 15% for six of seven faults in 4H-SiC and 78% too large for the (4,1) fault, and 31 to 52% too small in GaN, ZnO and GaAs. Other boundaries' levels weren't checked. Cells half as long again moved five narrowings by 0.02 eV (14%) on average, and more than doubled 3C-SiC's, which is polar."}], "members": [{"member": "−3% of normal strain", "HSE06": 0.079, "r2SCAN": 0.072, "TASK": 0.095}, {"member": "none", "HSE06": 0.076, "r2SCAN": 0.069, "TASK": 0.089}, {"member": "+3% of normal strain", "HSE06": 0.047, "r2SCAN": 0.042, "TASK": 0.054}], "agreement": {"margin": 0.01, "all methods": {"on_each_member's_sign": {"agree": 3, "disagree": 0}, "on_each_pair's_order": {"agree": 2, "disagree": 0, "too_close_to_tell": 1}}, "r2SCAN against HSE06": {"on_each_member's_sign": {"agree": 3, "disagree": 0}, "on_each_pair's_order": {"agree": 2, "disagree": 0, "too_close_to_tell": 1}, "mean_difference": -0.00633, "mean_absolute_difference_as_percent_of_the_mean_size": 9.4, "mean_absolute_difference_in_changes_between_members_as_percent_of_their_mean_size": 6.3}, "TASK against HSE06": {"on_each_member's_sign": {"agree": 3, "disagree": 0}, "on_each_pair's_order": {"agree": 2, "disagree": 0, "too_close_to_tell": 1}, "mean_difference": 0.012, "mean_absolute_difference_as_percent_of_the_mean_size": 17.8, "mean_absolute_difference_in_changes_between_members_as_percent_of_their_mean_size": 28.1}}}]}